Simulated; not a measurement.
{"formula": "W5RuPt4", "space_group": "P4/mmm", "property": "relaxed structure and formation energy", "method": {"name": "r²SCAN", "program": "our DFT code", "known_error": "On alloys and other crystals with few anions or none in our tests, it missed measured formation enthalpies by 0.05 eV per atom and volumes by 1.5% on average. Its competing phases and elements may have used any of our builds. Put on one zero, their energies agreed within 0.13 meV per atom in nine of ten, but about one magnetic run in fifty ended in another state."}, "notes": ["A learned potential took the relaxation's first steps, and DFT finished it. No distortion of lower symmetry was looked for, except any that an order of spins or orbitals brings, so the crystal may be unstable against one.", "The values with spin–orbit coupling rest on a further run, with no atom moved. All the others leave it out. In our tests on six compounds, our DFT code and VASP differed by 0.01 eV per atom on average in the coupling's effect on the formation energy.", "The hull is built from a list of measured and predicted phases of these elements, in the same method. Most of those were relaxed by a learned potential and then loosely by DFT, which in a few left the potential's cell as it was.", "In our tests the cohesive energies of 22 transition metals missed by 0.4 eV per atom on average, and a compound carries its elements' errors in proportion.", "The states at the Fermi level are averaged over about 0.1 eV.", "A label such as W1 counts that element's sites, in the structure's order.", "The formation energy is relative to bcc W, hcp Ru and fcc Pt.", "Our list of phases has no other structure of this formula, so none was compared."], "structure": {"cell": {"a": 2.731, "c": 20.335}, "sites": [["W", "1a", 0, 0, 0], ["W", "2g", 0, 0, 0.2029], ["W", "2g", 0, 0, 0.4068], ["Ru", "1d", 0.5, 0.5, 0.5], ["Pt", "2h", 0.5, 0.5, 0.1013], ["Pt", "2h", 0.5, 0.5, 0.3033]], "relaxed_in": "r²SCAN", "before_relaxation": {"source": "a calculated one from the Alexandria database", "space_group": "P4/mmm", "cell": {"a": 2.754, "c": 20.416}, "sites": [["W", "1a", 0, 0, 0], ["W", "2g", 0, 0, 0.2027], ["W", "2g", 0, 0, 0.4062], ["Ru", "1d", 0.5, 0.5, 0.5], ["Pt", "2h", 0.5, 0.5, 0.1013], ["Pt", "2h", 0.5, 0.5, 0.3029]]}}, "values": {"formation_energy_eV_per_atom": -0.142, "energy_above_hull_meV_per_atom": 90, "cohesive_energy_eV_per_atom": 7.03, "band_gap_eV": 0.0, "states_at_fermi_level_per_eV_per_atom": 0.56, "unenhanced_sommerfeld_coefficient_mJ_per_K2_per_mol_of_atoms": 1.33, "density_g_per_cm3": 19.71, "volume_Å3_per_atom": 15.17, "magnetic_order": "none", "formation_energy_with_spin_orbit_eV_per_atom": -0.129, "band_gap_with_spin_orbit_eV": 0.0, "states_at_fermi_level_with_spin_orbit_per_eV_per_atom": 0.56, "dimensions_of_bonding": 3, "is_polar": false, "nearest_neighbours_Å": {"W–Ru": 2.71, "Pt–Pt": 2.73, "W–W": 2.73}, "neighbours": {"W1": "4 W at 2.73 Å and 8 Pt at 2.82 Å [cuboctahedron]", "W2": "4 W at 2.73 Å and 8 Pt (4 at 2.81 and 4 at 2.83 Å) [cuboctahedron]", "W3": "4 Ru at 2.71 Å, 4 W at 2.73 Å and 4 Pt at 2.86 Å [cuboctahedron]", "Ru": "8 W at 2.71 Å and 4 Ru at 2.73 Å [cuboctahedron]", "Pt1": "4 Pt at 2.73 Å and 8 W (4 at 2.82 and 4 at 2.83 Å) [cuboctahedron]", "Pt2": "4 Pt at 2.73 Å and 8 W (4 at 2.81 and 4 at 2.86 Å) [cuboctahedron]"}, "lowest_mixture_of_other_formulas": [{"formula": "WPt2", "space_group": "Immm", "share_of_atoms": 0.525, "formation_energy_eV_per_atom": -0.348, "structure_is_from": "the Materials Project"}, {"formula": "W", "share_of_atoms": 0.275}, {"formula": "WRu2Pt", "space_group": "Cmcm", "share_of_atoms": 0.2, "formation_energy_eV_per_atom": -0.245, "structure_is_from": "our own calculations"}], "energy_above_that_mixture_meV_per_atom": 90}, "notes_on_the_results": {"notes": ["No lower state came from starting with parallel or opposed spins."]}, "run_times": {"relaxation_and_ground_state": ["The learned potential PET-MAD, first guess at the structure, which DFT may not use (10 atoms): 15 s on 4 vCPUs (AMD EPYC).", "Our DFT code, r²SCAN single point, 10 runs: from 8 s (10 atoms, 200 k-points, light settings) to 38 s (20 atoms, 100 k-points, spin-polarised, light settings) on 4 vCPUs (Intel Xeon), summing to 3.0 min.", "Our DFT code, r²SCAN single point, 4 runs (20 atoms, spin-polarised, light settings): from 18 s (162 k-points) to 27 s (100 k-points) on 16 vCPUs (Intel Xeon), summing to 89 s.", "Our DFT code, r²SCAN relaxation (10 atoms, 242 k-points, 5 steps): 26 s on 4 vCPUs (Intel Xeon).", "Our DFT code, r²SCAN single point with band energies (10 atoms, 288 k-points, bands at 167 k-points): 17 s on 16 vCPUs (Intel Xeon).", "Our DFT code, r²SCAN single point with density of states (10 atoms, 162 k-points, 1,296-point k-mesh for the density of states): 42 s on 4 vCPUs (Intel Xeon).", "Our DFT code, r²SCAN+SOC single point with density of states (10 atoms, 162 k-points, 1,296-point k-mesh for the density of states): 59 s on 16 vCPUs (Intel Xeon).", "Together these used 61 vCPU-minutes."]}}